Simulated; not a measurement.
{"what": "The least recoil energy that knocks As off a surface, as in sputtering and in the ion step of plasma atomic layer etching", "surface": "bare In₀.₅Ga₀.₅As(110)", "kick": "It's given to the As atom, 50° from the outward normal, towards one azimuth that was drawn at random from those with no atom straight ahead.", "series": "Other records change the material, its ending, the modifier, its coverage, the kicked atoms or the angle.", "method": "Born–Oppenheimer molecular dynamics in plane-wave PAW DFT, with r²SCAN in VASP, a cutoff of 400 eV and no dipole correction. It has a shifted 2×2 mesh, Gaussian smearing of 0.08 eV, whose free energy it follows, and the PAW files As, Ga_d and In_d.", "search": "The kicked atoms are given one common velocity, and the rest start still, at 0 K. Velocity Verlet moves them on VASP's forces, with no thermostat and a time step that keeps each move under about 0.1 Å. As bonds stretch, the electrons are solved again from spin-polarised starts, and a lower state is taken. A trial near the threshold then goes back to about where that state became the lower. The energy that it still gains is added to the outward motion of the kicked atoms and their ligands. A trial ends once the leading atom has turned back, or has come clear, with whatever it carries, by 2.5 Å more than the covalent radii's sum and at least 4 Å, or by 0.8 Å less once it's over the whole slab and pulled by under 0.2 eV/Å. One that does neither in 1.6 ps or 700 steps, or that nears the slab's next image, counts as not leaving. One that is clear counts as leaving if it has energy to spare. That is its kinetic energy along the normal, less the binding that remains and the numerical drift of the total energy, of which a hot molecule, or one with atoms that weren't kicked, is charged only its rise's share. The binding comes from the slab and the fragment calculated apart, each neutral and as it stands. Kicks are tried until one that takes it off and one that doesn't lie within 6%. That assumes that a stronger kick never does less, which can fail where the atom runs into others or can take them with it. Where that seemed likely, a weaker kick was tried too.", "limits": "This is one site and one direction, and counts only the first flight. What leaves is taken to be neutral, and the electrons stay in their lowest state that was found. Their total spin is free to change, which a real flight may be too quick for, and would then cost more. There are no vibrations, which would spread the threshold, and no spin–orbit coupling, which would lower it for a heavy open-shell atom. It isn't the ion energy at which sputtering begins, since an ion passes on only part of its energy, and that has to be turned outwards.", "check_against_measurements": "Three thresholds in r²SCAN were checked against electron-beam damage. A threshold's largest part is the energy to free an atom, which was checked by 24 elements' cohesive energies, without zero-point or spin–orbit terms. In r²SCAN those are a mean of 0.36 eV (6%) off, and the differences between elements 0.51 eV (25%), of which 94% have the right sign. The three thresholds meet the marks that were set beforehand, and those differences miss theirs, of 20%. Neither check has a surface of this sort, so it's unchecked.", "slab": "Ga₁₅In₁₅As₃₀, over 146 Å². The slab was cut from the bulk crystal, with 5 atomic layers and a bare, relaxed back. The lowest 2 are held. The alloy is modelled as ordered, with alternate cube planes of In and Ga, so that the two alternate along the face's chains. Its lattice is r²SCAN+rVV10's, from our DFT code. Its free atoms were relaxed in r²SCAN in VASP, to a largest force of 0.04 eV/Å.", "threshold_in_r²SCAN": {"eV": 12.2, "between_eV": [11.83, 12.48], "found": "as the middle of those two kicks, to within 2.7%", "the_As_leaves_just_above_it_as": "As", "ratio_to_the_frozen_removal_energy": 2.33}, "the_kicked_atoms": {"about": "In r²SCAN, before the kick. Bonds are judged by distance, up to 1.25 times the covalent radii's sum, but none is counted between a compound's cations, and only one for an H on a non-metal. Bader's charges scatter by about 0.1 e between like atoms.", "kicked_mass_Da": 74.9, "depth_of_the_As_under_the_highest_atom_Å": 0.0, "bonds_to_the_rest_Å": {"As–In": [2.6, 2.66], "As–Ga": [2.43]}, "in_the_way": "Going straight, a kicked As would pass 2.91 Å from As 48. They're 3.91 Å apart at rest, and their covalent radii sum to 2.38.", "Bader_charges_e": {"the_kicked_As": -0.64, "mean_of_the_atoms_that_hold_it": {"Ga": 0.64, "In": 0.74}}, "the_slab's_gap_on_these_k_points_eV": 1.65}, "frozen_removal_energy": {"about": "The energy to take the kicked atoms far away with every atom frozen, theirs and the slab's, as single points on the r²SCAN structure. The slab and the free atoms are each neutral, and each the lowest that a few starting spins led to. The other methods start from r²SCAN's electronic states, and only rVV10 has long-range dispersion. Nothing relaxes, so it's more than a desorption energy.", "eV": {"r²SCAN": 5.22, "r²SCAN+rVV10": 5.38, "PBEsol": 5.47, "RPBE": 4.52, "HSE06": 5.16}, "the_methods": "agree that it costs energy", "spread_eV": 0.94, "spread_%_of_r²SCAN's": 18.1, "moments_in_r²SCAN_μB": {"free As": 3, "the slab that is left": 1.0}}, "trials_in_r²SCAN": [{"kick_eV": 11.83, "outcome": "the As turned back", "after_fs": 276, "steps_calculated": 120, "highest_rise_Å": 2.93, "gained_by_changes_of_spin_state_eV": 0.03, "drift_of_the_total_energy_%_of_the_kick": 0.1}, {"kick_eV": 12.48, "outcome": "As leaves", "after_fs": 172, "steps_calculated": 84, "highest_rise_Å": 3.33, "kinetic_energy_along_the_normal_eV": 0.29, "binding_that_remains_eV": 0.13, "spare_eV": 0.18, "gained_by_changes_of_spin_state_eV": 0.03, "drift_of_the_total_energy_%_of_the_kick": -0.2}, {"kick_eV": 12.54, "outcome": "As leaves", "after_fs": 169, "steps_calculated": 83, "highest_rise_Å": 3.34, "kinetic_energy_along_the_normal_eV": 0.33, "binding_that_remains_eV": 0.13, "spare_eV": 0.23, "gained_by_changes_of_spin_state_eV": 0.03, "drift_of_the_total_energy_%_of_the_kick": -0.2}, {"kick_eV": 13.23, "outcome": "As leaves", "after_fs": 148, "steps_calculated": 77, "highest_rise_Å": 3.47, "kinetic_energy_along_the_normal_eV": 0.94, "binding_that_remains_eV": 0.1, "spare_eV": 0.88, "gained_by_changes_of_spin_state_eV": 0.07, "drift_of_the_total_energy_%_of_the_kick": -0.3}, {"kick_eV": 14.79, "outcome": "As leaves", "after_fs": 114, "steps_calculated": 66, "highest_rise_Å": 3.57, "kinetic_energy_along_the_normal_eV": 3.12, "binding_that_remains_eV": 0.06, "spare_eV": 3.07, "gained_by_changes_of_spin_state_eV": 0.04, "drift_of_the_total_energy_%_of_the_kick": -0.1}], "the_slowest_flight_that_left": {"about": "In r²SCAN, after the kick of 12.48 eV. The rise, the kinetic energy and the pull are along the normal, for the centre of mass of the kicked atoms with any ligands that hung on them, less any that have broken away. Their moment is that within the PAW spheres, which hold only part of it.", "columns": ["fs", "rise_Å", "kinetic_energy_eV", "the_cell's_potential_energy_eV", "pull_back_eV_per_Å", "moment_μB"], "rows": [[14.27, 0.51, 4.54, 1.43, 2.09, 0.0], [30.23, 1.02, 3.35, 3.51, 2.33, 0.19], [49.84, 1.54, 2.35, 4.61, 1.59, 0.23], [70.59, 2.01, 1.63, 4.94, 1.56, 0.57], [98.33, 2.51, 0.94, 4.88, 1.17, 1.0], [137.96, 3.01, 0.41, 5.37, 0.7, 1.16]], "hardest_pull_eV_per_Å": 2.59, "at_a_rise_of_Å": 0.91, "as_As_comes_clear": {"angle_from_the_normal_deg": 77, "kinetic_energy_of_its_sideways_motion_eV": 5.57, "kinetic_energy_of_the_slab_eV": 0.67, "largest_move_of_an_atom_of_the_slab_Å": 0.94}}, "least_energy_of_a_particle_that_could_give_the_kick": {"about": "By the kinematics of one elastic head-on collision, from the r²SCAN threshold. They hold only for one direct hit from behind the atom, as by an electron that has crossed a thin foil, and aren't thresholds for a plasma's ions.", "an_ion_eV": {"He": 63.1, "Ne": 18.2, "Ar": 13.4, "Kr": 12.2, "Xe": 13.1}, "an_electron_keV": 317.0}, "tests_of_the_method": {"The frozen removal energy in r²SCAN on a Γ-centred 3×3 mesh": {"eV": 5.2, "difference_eV": -0.01, "difference_%": -0.2}}, "structure": {"about": "In Å, with atoms counted from 0.", "cell": [[10.16, 0.0, 0.0], [-0.061, 14.347, 0.0], [0.0, 0.0, 23.0]], "symbols": ["As", "As", "As", "In", "In", "In", "Ga", "Ga", "Ga", "As", "As", "As", "As", "As", "As", "In", "In", "In", "Ga", "Ga", "Ga", "As", "As", "As", "As", "As", "As", "In", "In", "In", "Ga", "Ga", "Ga", "As", "As", "As", "As", "As", "As", "In", "In", "In", "Ga", "Ga", "Ga", "As", "As", "As", "As", "As", "As", "In", "In", "In", "Ga", "Ga", "Ga", "As", "As", "As"], "positions": [[9.29, 2.441, 2.0], [2.495, 7.223, 2.001], [5.863, 12.005, 2.002], [0.324, 0.246, 2.726], [3.692, 5.027, 2.726], [7.057, 9.808, 2.729], [7.025, 2.679, 2.833], [0.23, 7.46, 2.834], [3.598, 12.243, 2.835], [6.235, 4.884, 2.186], [9.6, 9.665, 2.185], [2.868, 0.101, 2.187], [9.26, 5.927, 4.338], [2.467, 10.711, 4.339], [5.894, 1.146, 4.337], [0.028, 3.471, 4.278], [3.393, 8.253, 4.278], [6.761, 13.036, 4.279], [6.785, 5.884, 4.382], [-0.008, 10.668, 4.379], [3.418, 1.102, 4.382], [6.013, 8.226, 4.495], [9.381, 13.01, 4.493], [2.648, 3.445, 4.492], [9.305, 9.553, 6.452], [2.503, 14.337, 6.452], [5.932, 4.77, 6.451], [0.051, 7.089, 6.49], [3.41, 11.871, 6.498], [6.849, 2.306, 6.493], [6.819, 9.469, 6.491], [0.017, 14.256, 6.494], [3.444, 4.689, 6.494], [6.042, 11.833, 6.543], [9.476, 2.279, 6.552], [2.679, 7.056, 6.544], [9.275, 13.09, 8.499], [2.54, 3.534, 8.503], [5.911, 8.31, 8.497], [0.023, 10.635, 8.724], [3.441, 1.072, 8.718], [6.807, 5.849, 8.721], [6.809, 13.014, 8.605], [0.075, 3.463, 8.622], [3.443, 8.238, 8.606], [6.069, 1.013, 8.644], [9.434, 5.804, 8.645], [2.649, 10.587, 8.657], [9.468, 2.603, 10.817], [2.673, 7.394, 10.807], [6.052, 12.172, 10.811], [0.3, 0.252, 10.285], [3.669, 5.047, 10.286], [7.033, 9.819, 10.286], [7.123, 2.589, 10.164], [0.329, 7.381, 10.158], [3.701, 12.165, 10.181], [6.142, 4.646, 10.998], [9.509, 9.432, 11.0], [2.715, 14.224, 11.0]], "held_atoms": [0, 1, 2, 3, 4, 5, 6, 7, 8, 9, 10, 11, 12, 13, 14, 15, 16, 17, 18, 19, 20, 21, 22, 23], "kicked_atoms": [57], "direction_of_the_kick": [0.76, -0.096, 0.643], "moves_of_over_0.2_Å_by_the_end_of_the_trial_at_12.48_eV": {"As 37": [0.25, 0.1, 0.17], "In 41": [-0.25, -0.24, 0.27], "Ga 42": [-0.09, 0.19, 0.04], "As 45": [0.12, 0.23, 0.28], "As 46": [-0.19, 0.01, 0.12], "As 48": [0.27, 0.05, 0.34], "In 52": [0.51, 0.28, -0.18], "Ga 54": [-0.41, 0.47, 0.7], "As 57": [6.29, -1.95, 3.33]}}, "run_times": ["r²SCAN relaxation in VASP (60 atoms): 1,034 s on 32 vCPUs (AMD EPYC).", "single point in VASP (r²SCAN), 8 runs (59 to 60 atoms): 151 to 1,718 s each on 32 vCPUs (AMD EPYC, Intel Xeon).", "single points of a free atom or molecule in VASP, in several spin states (r²SCAN) (1 atoms): 26 s on 16 vCPUs (Intel Xeon).", "a leg of a r²SCAN trajectory in VASP, 29 runs (60 atoms): 959 to 6,128 s each on 32 vCPUs (AMD EPYC, Intel Xeon).", "single points in VASP (r²SCAN, r²SCAN+rVV10, PBEsol, RPBE), 2 runs (59 to 60 atoms): 332 to 734 s each on 32 vCPUs (AMD EPYC).", "single points of a free atom or molecule in VASP, in several spin states (r²SCAN, r²SCAN+rVV10, PBEsol, RPBE) (1 atoms): 74 s on 16 vCPUs (AMD EPYC).", "r²SCAN single point in VASP, with Bader's charges by critic2 (60 atoms): 187 s on 32 vCPUs (AMD EPYC).", "single points in VASP (r²SCAN, HSE06), 2 runs (59 to 60 atoms): 4,083 to 9,519 s each on 32 vCPUs (Intel Xeon).", "single points of a free atom or molecule in VASP, in several spin states (r²SCAN, HSE06) (1 atoms): 44 s on 16 vCPUs (AMD EPYC)."]}